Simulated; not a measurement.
{"step": "Si3H8* → SiH3SiH2SiH2* + H*", "face": "tetragonal MoSi₂(112)", "about": "Part of a network of reactions for the thermal atomic layer deposition of MoSi2 on itself. The slab was cut from the crystal at rev-vdW-DF2's lattice (a = 3.215, c = 7.867 Å), and is 8.3 Å thick, with its lowest 57% of atoms held and Si outermost. In rev-vdW-DF2 it had the lowest surface energy of 19 endings of 9 low-index faces that aren't polar, each in its smallest cell, at chemical potentials midway between those of the film's equilibria with its two neighbouring solids. In rev-vdW-DF2's tests of this slab with Cl, CO and an adatom, a finer k-mesh than the energies' moved an energy of adsorption by up to 0.02 eV (1.8%), a wider cell (where the site was the same) by 0.03 eV (2.3%), and more held layers by 0.09 eV (7.4%), where the percentages are of those energies' mean size. Its outer atoms shift off their symmetric places, in patterns that lie within 0.02 eV a cell of one another. The film is taken to be this form of the crystal, though it may grow in another, or be amorphous.", "method": "Plane-wave PAW DFT in our DFT code. rev-vdW-DF2 made the structures and vibrations, from starts that learned potentials proposed, and r²SCAN+rVV10, optB88-vdW and RPBE are single points on those structures. optB88-vdW is close kin to rev-vdW-DF2, so their agreement shows little, and RPBE has no dispersion, so it binds large fragments too weakly. A star marks what is adsorbed. Each fragment is alone in its cell on a clean face, where a film that grows is crowded and rough. Energies are electronic, with no zero-point energy unless they say so. The slab is Mo24Si60, with its lowest 48 atoms held, in a cell of 1.24 nm² by 25 Å, with a dipole correction. Its k-mesh is 2×2 shifted for structures and 3×3 for energies, which are extrapolated from a Gaussian smearing of 0.2 eV. Each energy had a search for lower electronic states. rev-vdW-DF2's also tested for a magnet, and the other methods have spin only where it found one. Wavenumbers are with the slab held still, so by the reduced mass the stretch of a bond to one of its atoms is too low, by up to about half where that atom is much the lighter. Reactants and products are each at their lowest found, and apart, from runs that aren't among those timed here. For a metal complex that any cycle doses, a whole silane, H2, O2, O3 and N2O, that is only among the forms in which it lands from the gas. Free molecules and solids were relaxed in rev-vdW-DF2 too, in cells and meshes of their own, and each method has one cutoff for them and the slab. Atoms count as bonded within 1.22 times the sum of their covalent radii plus 0.1 Å, and hollows of different stacking aren't told apart.", "search": "The learned potential PET-MAD began 18 scans and 40 guesses with the bonds half made, and refined the lowest, which it also tried at 24 other places. Another learned potential climbed from 32 copies of the lowest tops. DFT tried 4 of the lowest paths, and a lower one may exist. Moves between sites and conformers are taken to be faster than the step. One calculator jumped between all these structures, which is the likely cause of any warning on its trajectory's energy.", "known_errors": ["Against 15 barriers of small molecules on Ru, Rh, Ir and NiAl, derived from measurements (three are those of functionals that match molecular beams, one of them RPBE), the mean absolute error was 0.41 eV (46% of the mean size) in rev-vdW-DF2, 0.50 (55%) in r²SCAN+rVV10, 0.35 (39%) in optB88-vdW and 0.16 (18%) in RPBE. On average rev-vdW-DF2 put the 7 from the gas 0.56 eV (77%) too low, the 5 splittings on the surface 0.29 eV (31%) too low and the 3 recombinations 0.28 eV (22%) too high. In rev-vdW-DF2, 29 differences between them of over 0.2 eV (0.87 on average) were 58% off, and 86% had the right sign. So rev-vdW-DF2 missed our pass mark (0.2 eV and 25%, with differences under 50% off and 85% right in sign). RPBE met it. Trends between faces are barely tested. No measured case had a halogen, a precursor or a large ligand, or was on Mo or a silicide.", "A random 162 steps were searched again on PET-MAD alone, about three times as hard and from another seed. In rev-vdW-DF2 its top was over 0.1 eV lower (about 14% of a typical barrier) in 24, and that much higher in 11. Only 10 of the lower ones were converged saddles that lead to the products, and those were at most 0.5 eV lower.", "As a test of the program alone, VASP made r²SCAN+rVV10 single points on the same structures for 1099 steps of smaller fragments without spin. Its barriers differed from our DFT code's by a mean 0.004 eV (0.6% of their mean size), and by at most 0.03."], "outcome": "The top is a saddle that was converged on DFT's forces, with a negative curvature along its mode. DFT relaxations from its two sides gave the structures before and after it. Those could stop at 0.05 eV/Å, so either may be a shelf and no true minimum.", "top_above_the_reactants_eV": {"rev-vdW-DF2": 0.3, "r²SCAN+rVV10": 0.32, "optB88-vdW": 0.39, "RPBE": 0.46, "range": "0.16 eV, 44% of their mean size (0.09 eV without RPBE)"}, "top_above_the_free_molecule_eV": {"rev-vdW-DF2": -0.24, "r²SCAN+rVV10": -0.21, "optB88-vdW": -0.25, "RPBE": 0.74, "range": "0.99 eV, 275% of their mean size (0.04 eV without RPBE)", "signs": "differ, but only by RPBE's"}, "reaction_energy_eV": {"rev-vdW-DF2": -1.16, "r²SCAN+rVV10": -1.33, "optB88-vdW": -1.14, "RPBE": -1.14, "range": "0.19 eV, 16% of their mean size (0.19 eV without RPBE)", "signs": "agree"}, "rates": {"about": "By transition-state theory, at kT/h over the highest in free energy of the top and the two sides, with no tunnelling, diffusion or count of equivalent paths. Where two fragments meet, a constant is per site, and is to be multiplied by both coverages. The adsorbate's atoms vibrate harmonically on a rigid slab, with imaginary modes and those under 50 cm⁻¹ raised to that, which understates the entropy of what is loosely bound.", "°C": [200, 300, 400], "forward": {"rev-vdW-DF2_zero_point_change_to_the_top_eV": -0.08, "rev-vdW-DF2_prefactor_over_the_top_at_300_°C_per_s": "3.7e+11", "log10_rate_constant_per_s": {"rev-vdW-DF2": [9.2, 9.6, 9.9], "r²SCAN+rVV10": [9.0, 9.4, 9.8], "optB88-vdW": [8.3, 8.8, 9.2], "RPBE": [7.5, 8.2, 8.7], "range": [1.7, 1.4, 1.2], "range_without_RPBE": [0.9, 0.8, 0.7]}}, "backward": {"rev-vdW-DF2_zero_point_change_to_the_top_eV": -0.07, "rev-vdW-DF2_prefactor_over_the_top_at_300_°C_per_s": "3.6e+12", "log10_rate_constant_per_s": {"rev-vdW-DF2": [-2.3, 0.3, 2.2], "r²SCAN+rVV10": [-4.3, -1.3, 0.7], "optB88-vdW": [-3.0, -0.3, 1.6], "RPBE": [-3.8, -0.9, 1.1], "range": [2.0, 1.6, 1.5], "range_without_RPBE": [2.0, 1.6, 1.5]}}, "from_the_gas": {"about": "Of an ideal gas that is trapped at every collision, and then either leaves or takes this step, on 15 sites a nm².", "collisions_per_site_and_s_at_10_Pa": [8400.0, 7600.0, 7000.0], "log10_chance_per_collision": {"rev-vdW-DF2": [-2.0, -2.4, -2.7], "r²SCAN+rVV10": [-2.4, -2.7, -2.9], "optB88-vdW": [-1.9, -2.3, -2.6], "RPBE": [-12.4, -11.0, -10.0], "range": [10.5, 8.7, 7.4], "range_without_RPBE": [0.5, 0.4, 0.3]}}}, "in_rev-vdW-DF2": {"apart": {"Si3H8*": "no bond to the slab", "H*": "H to 1 Si", "SiH3SiH2SiH2*": "Si to 1 Si"}, "along_the_path": {"before": {"eV_against_the_top_on_the_structures_mesh": -0.34, "parting_Si1–H3_Å": 1.5, "bonded": "no bond to the slab"}, "top": {"eV_against_the_top_on_the_structures_mesh": 0.0, "parting_Si1–H3_Å": 1.66, "bonded": "Si to 1 Si; H to 1 Si"}, "after": {"eV_against_the_top_on_the_structures_mesh": -0.64, "parting_Si1–H3_Å": 2.8, "bonded": "Si to 1 Si; H to 1 Si"}}, "at_the_top": {"bonds_to_the_slab_Å": {"Si1–Si(s)": [2.85], "H3–Si(s)": [1.74]}, "own_bonds_Å": {"Si1–H2": 1.51, "Si1–H3": 1.66, "Si1–H4": 1.54, "Si1–Si5": 2.35, "Si5–H6": 1.5, "Si5–H7": 1.5, "Si5–Si8": 2.36, "Si8–H9": 1.5, "Si8–H10": 1.5, "Si8–H11": 1.5}, "bader_charge_e": -0.27, "bader_charges_e": {"Si1": 1.54, "Si5": 1.32, "Si8": 1.94}, "work_function_eV": {"clean": 4.58, "with_it": 4.5}, "largest_move_of_a_slab_atom_Å": 0.36, "wavenumbers_cm-1": "205i 40 52 70 80 104 138 155 340 372 384 393 440 472 509 548 623 629 709 838 854 887 894 910 919 1309 1747 2051 2108 2116 2120 2135 2142", "structure_Å": "Si1 0.00 0.00 2.28; H2 0.86 0.39 3.46; H3 1.31 -0.74 1.57; H4 -0.71 1.32 1.93; Si5 -1.39 -1.77 2.95; H6 -2.49 -2.01 1.96; H7 -2.02 -1.39 4.26; Si8 -0.07 -3.69 3.28; H9 1.17 -3.66 2.44; H10 0.33 -3.77 4.72; H11 -0.83 -4.94 2.93; Si(s) -0.76 -0.37 -0.44; Si(s) 1.91 -1.24 0.02"}}, "notes": ["Si3H8* is taken as it lands from the gas, with no full bond from its Si to the slab. A form with one may be much lower, and may be the one in which it lands on another face.", "In RPBE the reactant lies above the free molecule at this structure, so that method's rates here mean little."], "run_times": ["a search for a fragment's poses with the learned potential PET-MAD (95 atoms): 628 s on 16 vCPUs (AMD EPYC).", "a search for a step's saddles with the learned potential PET-MAD (95 atoms): 1,623 s on 16 vCPUs (AMD EPYC).", "rev-vdW-DF2 search for a saddle and its ends in our DFT code, with the learned potential PET-MAD choosing the steps, 2 runs (95 atoms): 439 to 975 s each on 16 vCPUs (AMD EPYC).", "rev-vdW-DF2 relaxation of a slab in our DFT code (84 atoms): 23 s on 16 vCPUs (AMD EPYC).", "rev-vdW-DF2 single point on a slab in our DFT code, with a search for lower electronic states, 3 runs (84 to 95 atoms): 16 to 311 s each on 16 vCPUs (AMD EPYC).", "r²SCAN+rVV10 single point on a slab in our DFT code, with a search for lower electronic states, 2 runs (84 to 95 atoms): 92 to 158 s each on 16 vCPUs (AMD EPYC).", "optB88-vdW single point on a slab in our DFT code, with a search for lower electronic states, 2 runs (84 to 95 atoms): 29 to 55 s each on 16 vCPUs (AMD EPYC).", "RPBE single point on a slab in our DFT code, with a search for lower electronic states, 2 runs (84 to 95 atoms): 41 to 47 s each on 16 vCPUs (AMD EPYC).", "searches for saddles and their ends with a learned potential, and not DFT (95 atoms): 24 s on one shared H100.", "rev-vdW-DF2 force constants of an adsorbate by finite differences in our DFT code, 2 runs (95 atoms): 396 to 628 s each on 16 vCPUs (AMD EPYC)."]}